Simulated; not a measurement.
{"series": "Ru(acac)2(CO)2* + H* → Ru(acac)(CO)2* + Hacac* (Hacac is acetylacetone (enol), C5H8O2) (acac is acetylacetonate, C5H7O2) on Ru(10-15)", "what_changes": "the layer that covers the face", "about": "These values are gathered from the members' own records, and the series may have further members that aren't given here. A pair of members is compared in the methods that have both. The methods disagree on it if two put it in opposite orders, each by more than any stated margin, and it's otherwise too close to tell if one is within that margin. Signs are counted likewise. A percentage is null where the mean size is within the margin. Agreement between methods doesn't show that they're right.", "quantities": [{"quantity": "the top above the reactants, in eV", "methods_and_checks": ["Plane-wave PAW DFT. rev-vdW-DF2 made the structures and vibrations, from starts that learned potentials proposed, and r²SCAN+rVV10, optB88-vdW and RPBE are single points on those structures. optB88-vdW is close kin to rev-vdW-DF2, so their agreement shows little. RPBE has no dispersion, so it binds large fragments too weakly, to the slab and to each other. A star marks what is adsorbed. Energies are electronic, with no zero-point energy unless they say so. PET-MAD ran with D3 dispersion. A covered cell keeps its whole layer, and no barrier to getting through that is counted. Against 15 barriers of small molecules on Ru, Rh, Ir and NiAl, derived from measurements (three are those of functionals that match molecular beams, one of them RPBE), the mean absolute error was 0.41 eV (46% of the mean size) in rev-vdW-DF2, 0.50 (55%) in r²SCAN+rVV10, 0.35 (39%) in optB88-vdW and 0.16 (18%) in RPBE. On average rev-vdW-DF2 put the 7 from the gas 0.56 eV (77%) too low, the 5 splittings on the surface 0.29 eV (31%) too low and the 3 recombinations 0.28 eV (22%) too high. In rev-vdW-DF2, 29 differences between them of over 0.2 eV (0.87 on average) were 58% off, and 86% had the right sign. So rev-vdW-DF2 missed our pass mark (0.2 eV and 25%, with differences under 50% off and 85% right in sign). RPBE met it. Trends between faces are barely tested. No measured case had a halogen, a precursor or a large ligand, or was on Mo or a silicide. That check is of clean faces. Among spectators only two values were checked, water's binding among O on Ru and CO's barrier to burning among O on Rh (with 0.44 of a layer, against the measured 0.5), and the mean absolute error was 0.18 eV (20% of the mean size) in rev-vdW-DF2, 0.33 (37%) in r²SCAN+rVV10, 0.18 (21%) in optB88-vdW and 0.27 (30%) in RPBE. These are too few for a pass."], "members": [{"member": "none", "note": "On the lowest proposed path DFT couldn't converge this step's saddle, so the barrier is only an estimate, which may be too high or too low.", "r²SCAN+rVV10": 0.76, "optB88-vdW": 0.89, "RPBE": 1.21}, {"member": "H*, 15 in the cell, or 8.9 a nm²", "note": "The reactants are still whole on both sides of this saddle, so it only changes how they're bound. Its own record lists doubts.", "rev-vdW-DF2": 1.17, "r²SCAN+rVV10": 1.11, "optB88-vdW": 1.2, "RPBE": 1.37}]}]}